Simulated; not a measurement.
{"material": "Ga(010) on Li₂SiO₃(100) (lithium metasilicate structure)", "family": "metal films on oxides and halides", "design": {"metal": "Ga(010)", "substrate": "Li2SiO3(100)"}, "interface": "Ga(010) on Li₂SiO₃(100) (lithium metasilicate structure)", "metal_structure": "α-gallium", "model": "A clean film on a clean face, at 0 K. It is strained to a common cell with at least six of its atoms to a layer, and never to a smaller one or a multiple of that, even where the two lattices match, so it usually meets the face at many different sites. The work of adhesion is the work to part them, or twice the metal's surface energy if that is less. The contact angle follows from it by the Young–Dupré equation.", "method": "r²SCAN+rVV10 with PAW at 450 eV, in the DFT code. The learned potential PET-MAD searched for the face's reconstruction and the film's placing, and DFT relaxed the lowest that it found, with the ceramic's lower half held and the film's outer layers rigid. There is no dipole correction. Each material's crystal and surface energy, and an insulator's band edges, were calculated once beforehand, and aren't among this design's timed runs.", "check_against_measurements": {"summary": "The work of adhesion was compared with published wetting, mostly read at second hand (Harding 1970, Ogino 1973, Li 1992, Gladkikh 2015, and others). Nearly all is of liquid drops, whose works were divided by 0.78, the median ratio of the liquids' measured tensions to the calculated surface energies. On 46 pairs, changes were 0.73 J/m² off, against 0.84 for predicting none, but changes of substrate alone were no better than predicting none, and Fe, Co and Ni on silica came out about 1 J/m² too low. So the least change is supported only for a change of metal. A single contact angle, fitted to all pairs, does better, at 0.60. Pairs that reacted in the laboratory were left out, though some are allowed here, such as Ti on MgO. The angle was not scored, and the height and the barrier are unchecked. Three pairs that were found later, on Y₂O₃ and BaTiO₃, were missed by 0.4 to 0.6 J/m², and leave those figures nearly as they are. Only 16 of the listed crystals were compared, so the rest are unchecked, as are films of Sb, Bi and compounds.", "properties": {"work of adhesion": {"bar": "missed, with an error in a change of 0.73 J/m² where at most 0.45 was allowed, and 73% of signs right where 80% were needed", "least_change_taken_as_resolved": "0.8 J/m²"}}, "failed": {"a work of adhesion's change between two substrates": "an error in a change of 0.68 J/m², against a bar of 0.45 and 0.60 for predicting no change"}}, "caution": "Some of these results are doubtful; see the notes after them.", "work_of_adhesion_J_per_m2": 0.26, "work_to_part_J_per_m2": 0.26, "work_to_part_before_sides_relax_J_per_m2": 0.32, "work_to_part_by_PET_MAD_J_per_m2": 0.16, "given_back_as_sides_relax_J_per_m2": {"film": 0.06, "ceramic": 0.01}, "contact_angle_degrees": 143, "metal_surface_energy_J_per_m2": 1.32, "ceramic_surface_energy_mean_of_both_faces_J_per_m2": 0.81, "first_layer_above_highest_ceramic_atom_angstrom": 2.78, "first_layer_to_nearest_ceramic_atom": {"Ga–Li": {"least_angstrom": 2.88, "mean_angstrom": 3.22, "film_atoms": 10, "film_atoms_near_the_least": 4, "near_means_within_angstrom": 0.35}, "Ga–O": {"least_angstrom": 2.88, "mean_angstrom": 3.33, "film_atoms": 10, "film_atoms_near_the_least": 3, "near_means_within_angstrom": 0.35}, "Ga–Si": {"least_angstrom": 4.01, "mean_angstrom": 4.56, "film_atoms": 10, "film_atoms_near_the_least": 4, "near_means_within_angstrom": 0.35}}, "in_the_top_angstrom_of_a_cell_of_the_bare_face": "2 Li and 2 O", "area_angstrom2": 99.3, "film_principal_strains": [0.0356, -0.0424], "angle_as_laid_between_film_shortest_in_plane_bond_and_face_shortest_repeat_degrees": 54.3, "k_mesh": [6, 1, 1], "electron_barrier_with_HSE06_edges_eV": 4.15, "ceramic_HSE06_gap_on_its_mesh_eV": 7.23, "barrier_range_over_the_middle_atoms_eV": 0.37, "barrier_definition": "The bulk's HSE06 conduction edge, lined up on the electrostatic potential at the slab's middle atoms, less the slab's r²SCAN+rVV10 Fermi level. The range is the span of those atoms' line-ups. That span is between single sites of a thin, relaxed slab, and isn't the mean's error. In 173 test designs the innermost atoms alone moved the mean by at most about 0.25 eV.", "bulk_HSE06_and_r2SCAN_edges_seconds_on_16_CPUs": 12, "crystals": ["Li₂SiO₃ is indexed in Cmc21, with a = 9.319 Å, b = 5.339 Å, c = 4.650 Å, as DFT relaxed it. It started from the Crystallography Open Database's entry 1572506, which PET-MAD relaxed first.", "Ga is indexed in Cmce, with a = 4.461 Å, b = 7.564 Å, c = 4.491 Å, as DFT relaxed it."], "structure_relaxed_by_PET_MAD": {"cell_angstrom": [[0.0, 4.65, 0.0], [-21.358, 0.0, 0.0], [0.0, 0.0, 30.738]], "elements": ["Li", "Li", "Li", "Li", "Li", "Li", "Li", "Li", "O", "O", "O", "O", "O", "O", "O", "O", "Si", "Si", "Si", "Si", "Si", "Si", "Si", "Si", "O", "O", "O", "O", "O", "O", "O", "O", "O", "O", "O", "O", "O", "O", "O", "O", "Li", "Li", "Li", "Li", "Li", "Li", "Li", "Li", "Li", "Li", "Li", "Li", "Li", "Li", "Li", "Li", "O", "O", "O", "O", "O", "O", "O", "O", "Si", "Si", "Si", "Si", "Si", "Si", "Si", "Si", "O", "O", "O", "O", "O", "O", "O", "O", "O", "O", "O", "O", "O", "O", "O", "O", "Li", "Li", "Li", "Li", "Li", "Li", "Li", "Li", "Ga", "Ga", "Ga", "Ga", "Ga", "Ga", "Ga", "Ga", "Ga", "Ga", "Ga", "Ga", "Ga", "Ga", "Ga", "Ga", "Ga", "Ga", "Ga", "Ga", "Ga", "Ga", "Ga", "Ga", "Ga", "Ga", "Ga", "Ga", "Ga", "Ga", "Ga", "Ga", "Ga", "Ga", "Ga", "Ga", "Ga", "Ga", "Ga", "Ga", "Ga", "Ga", "Ga", "Ga", "Ga", "Ga", "Ga", "Ga", "Ga", "Ga", "Ga", "Ga", "Ga", "Ga", "Ga", "Ga", "Ga", "Ga", "Ga", "Ga"], "positions_angstrom": [[-4.538, 2.305, 5.5], [-9.878, 2.305, 5.5], [-15.217, 2.305, 5.5], [-20.556, 2.305, 5.5], [-0.801, 4.63, 5.5], [-6.14, 4.63, 5.5], [-11.48, 4.63, 5.5], [-16.819, 4.63, 5.5], [-4.352, 0.438, 5.651], [-9.691, 0.438, 5.651], [-15.03, 0.438, 5.651], [-20.37, 0.438, 5.651], [-0.987, 2.763, 5.651], [-6.327, 2.763, 5.651], [-11.666, 2.763, 5.651], [-17.006, 2.763, 5.651], [-1.743, 2.358, 6.988], [-7.082, 2.358, 6.988], [-12.422, 2.358, 6.988], [-17.761, 2.358, 6.988], [-3.597, 0.033, 6.988], [-8.936, 0.033, 6.988], [-14.276, 0.033, 6.988], [-19.615, 0.033, 6.988], [-2.046, 0.701, 6.983], [-7.385, 0.701, 6.983], [-12.724, 0.701, 6.983], [-18.064, 0.701, 6.983], [-3.294, 3.026, 6.983], [-8.633, 3.026, 6.983], [-13.973, 3.026, 6.983], [-19.312, 3.026, 6.983], [-1.012, 2.736, 8.359], [-6.351, 2.736, 8.359], [-11.69, 2.736, 8.359], [-17.03, 2.736, 8.359], [-4.328, 0.411, 8.359], [-9.667, 0.411, 8.359], [-15.007, 0.411, 8.359], [-20.346, 0.411, 8.359], [-0.838, 0.006, 8.622], [-6.178, 0.006, 8.622], [-11.517, 0.006, 8.622], [-16.856, 0.006, 8.622], [-4.501, 2.331, 8.622], [-9.841, 2.331, 8.622], [-15.18, 2.331, 8.622], [-20.52, 2.331, 8.622], [-1.833, 2.337, 10.044], [-7.174, 2.336, 10.045], [-12.52, 2.336, 10.041], [-17.855, 2.334, 10.038], [-3.502, 0.008, 10.038], [-8.846, 0.011, 10.049], [-14.186, 0.011, 10.045], [-19.517, 0.009, 10.037], [-1.652, 0.408, 10.306], [-6.979, 0.407, 10.342], [-12.314, 0.409, 10.335], [-17.655, 0.406, 10.3], [-3.706, 2.734, 10.329], [-9.035, 2.734, 10.325], [-14.378, 2.732, 10.3], [-19.72, 2.736, 10.308], [-4.41, 2.357, 11.71], [-9.745, 2.362, 11.707], [-15.09, 2.362, 11.682], [-20.438, 2.362, 11.684], [-0.928, 0.036, 11.681], [-6.26, 0.033, 11.717], [-11.594, 0.037, 11.71], [-16.944, 0.037, 11.683], [-4.711, 0.701, 11.729], [-10.041, 0.705, 11.723], [-15.39, 0.705, 11.702], [-20.738, 0.704, 11.69], [-0.635, 3.029, 11.697], [-5.962, 3.027, 11.74], [-11.294, 3.031, 11.729], [-16.64, 3.03, 11.703], [-3.644, 2.765, 13.044], [-8.973, 2.773, 13.036], [-14.305, 2.776, 12.996], [-19.683, 2.771, 13.015], [-1.692, 0.453, 13.01], [-7.017, 0.446, 13.058], [-12.341, 0.449, 13.053], [-17.721, 0.451, 12.998], [-3.456, 4.644, 13.193], [-8.815, 4.647, 13.237], [-14.151, 4.643, 13.213], [-19.494, 4.641, 13.192], [-1.836, 2.315, 13.234], [-7.198, 2.317, 13.213], [-12.545, 2.317, 13.208], [-17.895, 2.312, 13.189], [-0.246, 3.016, 15.825], [-4.547, 3.024, 15.822], [-8.973, 3.289, 16.358], [-13.223, 3.141, 16.216], [-17.393, 3.05, 15.926], [-2.407, 4.539, 16.249], [-6.694, 4.604, 16.033], [-11.152, 4.712, 15.766], [-15.347, 4.736, 15.856], [-19.526, 4.553, 16.31], [-0.314, 0.768, 17.597], [-4.597, 0.724, 17.558], [-8.866, 0.887, 17.669], [-13.24, 0.751, 17.619], [-17.337, 0.685, 17.604], [-2.458, 2.291, 17.636], [-6.67, 2.328, 17.579], [-11.09, 2.266, 17.587], [-15.345, 2.418, 17.599], [-19.499, 2.275, 17.655], [-2.483, 3.096, 20.031], [-6.755, 3.096, 20.031], [-11.026, 3.096, 20.031], [-15.298, 3.096, 20.031], [-19.569, 3.096, 20.031], [-0.347, 4.63, 20.031], [-4.619, 4.63, 20.031], [-8.89, 4.63, 20.031], [-13.162, 4.63, 20.031], [-17.434, 4.63, 20.031], [-2.483, 0.771, 21.456], [-6.755, 0.771, 21.456], [-11.026, 0.771, 21.456], [-15.298, 0.771, 21.456], [-19.569, 0.771, 21.456], [-0.347, 2.305, 21.456], [-4.619, 2.305, 21.456], [-8.89, 2.305, 21.456], [-13.162, 2.305, 21.456], [-17.434, 2.305, 21.456], [-0.347, 3.096, 23.813], [-4.619, 3.096, 23.813], [-8.89, 3.096, 23.813], [-13.162, 3.096, 23.813], [-17.434, 3.096, 23.813], [-2.483, 4.63, 23.813], [-6.755, 4.63, 23.813], [-11.026, 4.63, 23.813], [-15.298, 4.63, 23.813], [-19.569, 4.63, 23.813], [-0.347, 0.771, 25.238], [-4.619, 0.771, 25.238], [-8.89, 0.771, 25.238], [-13.162, 0.771, 25.238], [-17.434, 0.771, 25.238], [-2.483, 2.305, 25.238], [-6.755, 2.305, 25.238], [-11.026, 2.305, 25.238], [-15.298, 2.305, 25.238], [-19.569, 2.305, 25.238]]}, "structure_relaxed_by_DFT": {"cell_angstrom": [[0.0, 4.65, 0.0], [-21.358, 0.0, 0.0], [0.0, 0.0, 30.738]], "elements": ["Li", "Li", "Li", "Li", "Li", "Li", "Li", "Li", "O", "O", "O", "O", "O", "O", "O", "O", "Si", "Si", "Si", "Si", "Si", "Si", "Si", "Si", "O", "O", "O", "O", "O", "O", "O", "O", "O", "O", "O", "O", "O", "O", "O", "O", "Li", "Li", "Li", "Li", "Li", "Li", "Li", "Li", "Li", "Li", "Li", "Li", "Li", "Li", "Li", "Li", "O", "O", "O", "O", "O", "O", "O", "O", "Si", "Si", "Si", "Si", "Si", "Si", "Si", "Si", "O", "O", "O", "O", "O", "O", "O", "O", "O", "O", "O", "O", "O", "O", "O", "O", "Li", "Li", "Li", "Li", "Li", "Li", "Li", "Li", "Ga", "Ga", "Ga", "Ga", "Ga", "Ga", "Ga", "Ga", "Ga", "Ga", "Ga", "Ga", "Ga", "Ga", "Ga", "Ga", "Ga", "Ga", "Ga", "Ga", "Ga", "Ga", "Ga", "Ga", "Ga", "Ga", "Ga", "Ga", "Ga", "Ga", "Ga", "Ga", "Ga", "Ga", "Ga", "Ga", "Ga", "Ga", "Ga", "Ga", "Ga", "Ga", "Ga", "Ga", "Ga", "Ga", "Ga", "Ga", "Ga", "Ga", "Ga", "Ga", "Ga", "Ga", "Ga", "Ga", "Ga", "Ga", "Ga", "Ga"], "positions_angstrom": [[-4.538, 2.305, 5.5], [-9.878, 2.305, 5.5], [-15.217, 2.305, 5.5], [-20.556, 2.305, 5.5], [-0.801, 4.63, 5.5], [-6.14, 4.63, 5.5], [-11.48, 4.63, 5.5], [-16.819, 4.63, 5.5], [-4.352, 0.438, 5.651], [-9.691, 0.438, 5.651], [-15.03, 0.438, 5.651], [-20.37, 0.438, 5.651], [-0.987, 2.763, 5.651], [-6.327, 2.763, 5.651], [-11.666, 2.763, 5.651], [-17.006, 2.763, 5.651], [-1.743, 2.358, 6.988], [-7.082, 2.358, 6.988], [-12.422, 2.358, 6.988], [-17.761, 2.358, 6.988], [-3.597, 0.033, 6.988], [-8.936, 0.033, 6.988], [-14.276, 0.033, 6.988], [-19.615, 0.033, 6.988], [-2.046, 0.701, 6.983], [-7.385, 0.701, 6.983], [-12.724, 0.701, 6.983], [-18.064, 0.701, 6.983], [-3.294, 3.026, 6.983], [-8.633, 3.026, 6.983], [-13.973, 3.026, 6.983], [-19.312, 3.026, 6.983], [-1.012, 2.736, 8.359], [-6.351, 2.736, 8.359], [-11.69, 2.736, 8.359], [-17.03, 2.736, 8.359], [-4.328, 0.411, 8.359], [-9.667, 0.411, 8.359], [-15.007, 0.411, 8.359], [-20.346, 0.411, 8.359], [-0.838, 0.006, 8.622], [-6.178, 0.006, 8.622], [-11.517, 0.006, 8.622], [-16.856, 0.006, 8.622], [-4.501, 2.331, 8.622], [-9.841, 2.331, 8.622], [-15.18, 2.331, 8.622], [-20.52, 2.331, 8.622], [-1.834, 2.336, 10.046], [-7.168, 2.335, 10.051], [-12.516, 2.335, 10.043], [-17.852, 2.334, 10.04], [-3.506, 0.008, 10.042], [-8.841, 0.011, 10.047], [-14.186, 0.01, 10.043], [-19.517, 0.008, 10.039], [-1.653, 0.407, 10.31], [-6.975, 0.407, 10.347], [-12.31, 0.409, 10.34], [-17.651, 0.406, 10.3], [-3.71, 2.734, 10.338], [-9.029, 2.734, 10.327], [-14.374, 2.732, 10.296], [-19.721, 2.732, 10.31], [-4.419, 2.356, 11.718], [-9.74, 2.358, 11.708], [-15.088, 2.359, 11.678], [-20.443, 2.355, 11.684], [-0.929, 0.031, 11.686], [-6.261, 0.031, 11.726], [-11.582, 0.031, 11.71], [-16.938, 0.034, 11.681], [-4.714, 0.7, 11.741], [-10.032, 0.7, 11.72], [-15.385, 0.702, 11.696], [-20.74, 0.698, 11.694], [-0.638, 3.024, 11.696], [-5.967, 3.025, 11.747], [-11.288, 3.026, 11.727], [-16.635, 3.028, 11.699], [-3.652, 2.765, 13.057], [-8.977, 2.768, 13.045], [-14.295, 2.772, 12.99], [-19.689, 2.765, 13.02], [-1.694, 0.448, 13.018], [-7.021, 0.444, 13.069], [-12.325, 0.444, 13.061], [-17.719, 0.449, 12.998], [-3.467, 4.651, 13.204], [-8.824, 4.646, 13.229], [-14.146, 4.645, 13.188], [-19.496, 4.634, 13.19], [-1.837, 2.317, 13.224], [-7.193, 2.32, 13.245], [-12.529, 2.32, 13.2], [-17.894, 2.306, 13.179], [-0.223, 3.015, 15.774], [-4.56, 3.01, 15.775], [-8.997, 3.306, 16.337], [-13.251, 3.248, 16.286], [-17.385, 3.08, 15.903], [-2.396, 4.429, 16.307], [-6.692, 4.556, 16.042], [-11.163, 4.715, 15.698], [-15.382, 4.755, 15.8], [-19.52, 4.498, 16.341], [-0.308, 0.768, 17.536], [-4.601, 0.717, 17.504], [-8.889, 0.898, 17.608], [-13.284, 0.833, 17.608], [-17.328, 0.695, 17.57], [-2.465, 2.216, 17.618], [-6.692, 2.3, 17.532], [-11.11, 2.276, 17.515], [-15.385, 2.444, 17.559], [-19.486, 2.225, 17.622], [-2.48, 3.097, 19.999], [-6.752, 3.097, 19.999], [-11.023, 3.097, 19.999], [-15.295, 3.097, 19.999], [-19.566, 3.097, 19.999], [-0.344, 4.631, 19.999], [-4.616, 4.631, 19.999], [-8.888, 4.631, 19.999], [-13.159, 4.631, 19.999], [-17.431, 4.631, 19.999], [-2.48, 0.771, 21.424], [-6.752, 0.771, 21.424], [-11.023, 0.771, 21.424], [-15.295, 0.771, 21.424], [-19.566, 0.771, 21.424], [-0.344, 2.306, 21.424], [-4.616, 2.306, 21.424], [-8.888, 2.306, 21.424], [-13.159, 2.306, 21.424], [-17.431, 2.306, 21.424], [-0.344, 3.097, 23.78], [-4.616, 3.097, 23.78], [-8.888, 3.097, 23.78], [-13.159, 3.097, 23.78], [-17.431, 3.097, 23.78], [-2.48, 4.631, 23.78], [-6.752, 4.631, 23.78], [-11.023, 4.631, 23.78], [-15.295, 4.631, 23.78], [-19.566, 4.631, 23.78], [-0.344, 0.771, 25.205], [-4.616, 0.771, 25.205], [-8.888, 0.771, 25.205], [-13.159, 0.771, 25.205], [-17.431, 0.771, 25.205], [-2.48, 2.306, 25.205], [-6.752, 2.306, 25.205], [-11.023, 2.306, 25.205], [-15.295, 2.306, 25.205], [-19.566, 2.306, 25.205]]}, "notes_on_the_results": {"warnings": ["Ga(010) is a costly face of α-Ga (1.32 J/m², against 0.75 for (100) by the same method), so it overstates how strongly gallium can hold."]}, "run_times": ["search of a film's placings with PET-MAD (156 atoms): 125 s on 16 vCPUs (AMD EPYC).", "r²SCAN+rVV10 relaxation of a slab, 5 runs (60 to 156 atoms): 49 to 257 s each on 16 vCPUs (AMD EPYC, Intel Xeon).", "r²SCAN+rVV10 levels of a slab (156 atoms): 85 s on 16 vCPUs (Intel Xeon)."]}